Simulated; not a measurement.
{"formula": "Sr3WO6", "space_group": "Cc", "property": "refractive index and optical absorption", "method": {"name": "r²SCAN by independent particles, moved to HSE06's gap, without excitons, local fields, phonons or spin–orbit coupling", "program": "dft", "known_error": "In our tests on 54 crystals with direct gaps over 1.2 eV, it missed the refractive index measured below the gap by 3% on average, while Abbe numbers were about a quarter too high, and absorption near the edge was often only half the measured."}, "notes": ["If p, d or f levels of W form a band edge, spin–orbit coupling mixes them, which can brighten a weak or forbidden transition, though not one that parity forbids.", "The onsets share the error of HSE06's gap. In our tests on 35 oxides of early transition metals to which it gave over 4 eV, HSE06's gap was always wider than the measured one, mostly an edge of absorption, by 1.0 eV on average.", "Coordinates of k are in the reciprocal axes of the conventional cell.", "The remaining notes are on the crystal's structure and ground state.", "In a wide-gap oxide of Ti, V, Nb, Ta, Mo or W, the gap in r²SCAN is typically 0 to 15% below the measured edge of absorption, by our tests."], "structure": {"cell": {"a": 10.074, "b": 17.693, "c": 10.182, "beta": 108.66}, "sites": [["Sr", "4a", 0, 0.0674, 0], ["Sr", "4a", 0.0606, 0.259, 0.8729], ["Sr", "4a", 0.0664, 0.1046, 0.3821], ["Sr", "4a", 0.1001, 0.4251, 0.4006], ["Sr", "4a", 0.3269, 0.4051, 0.124], ["Sr", "4a", 0.335, 0.2645, 0.6063], ["Sr", "4a", 0.3382, 0.0918, 0.1838], ["Sr", "4a", 0.4192, 0.223, 0.9697], ["Sr", "4a", 0.4344, 0.0756, 0.5438], ["W", "4a", 0.2027, 0.0846, 0.7504], ["W", "4a", 0.2052, 0.4179, 0.7557], ["W", "4a", 0.2107, 0.2542, 0.2606], ["O", "4a", 0.0429, 0.382, 0.6104], ["O", "4a", 0.049, 0.0235, 0.7591], ["O", "4a", 0.0768, 0.156, 0.6282], ["O", "4a", 0.0905, 0.4148, 0.8762], ["O", "4a", 0.0923, 0.1701, 0.1723], ["O", "4a", 0.1028, 0.3165, 0.1215], ["O", "4a", 0.1184, 0.2708, 0.393], ["O", "4a", 0.1503, 0.4805, 0.1982], ["O", "4a", 0.2006, 0.137, 0.9156], ["O", "4a", 0.2052, 0.0276, 0.5826], ["O", "4a", 0.2728, 0.316, 0.8165], ["O", "4a", 0.3098, 0.4119, 0.6287], ["O", "4a", 0.3197, 0.1755, 0.3923], ["O", "4a", 0.3421, 0.333, 0.3598], ["O", "4a", 0.3403, 0.0122, 0.8515], ["O", "4a", 0.3435, 0.2375, 0.1661], ["O", "4a", 0.3542, 0.4579, 0.9083], ["O", "4a", 0.3646, 0.1434, 0.7425]], "relaxed_in": "r²SCAN", "starting_structure": "a calculated one from the Materials Project"}, "values": {"refractive_index_at_long_wavelengths": 2.0, "electronic_permittivity": 3.98, "refractive_index_at_589_nm": 2.04, "refractive_index_at_589_nm_by_polarisation": {"along b": 2.03, "at 3° from a": 2.05, "nearly perpendicular to the ab plane": 2.05}, "birefringence_at_long_wavelengths": 0.018, "birefringence_at_589_nm": 0.02, "abbe_number": 29, "onset_of_direct_absorption_at_1_per_μm_eV": 4.84, "onset_above_band_gap_eV": 0.27, "onset_of_direct_absorption_at_10_per_μm_eV": 5.13, "direct_absorption_at_589_nm_per_μm": 0, "efficiency_of_an_ideal_solar_cell_0.5_μm_thick_by_direct_absorption_percent": 0.0}, "ground_state": {"method": "r²SCAN", "program": "dft", "energy_above_hull_meV_per_atom": 0, "magnetic_order": "none"}, "notes_on_the_results": {"notes": ["Every transition is moved up by 1.05 eV, which makes the least direct gap 4.60 eV, as in HSE06. The band gap in HSE06 is 4.57 eV, and without phonons nothing is absorbed between the two.", "The transition across r²SCAN's least direct gap, at the zone-boundary point k = (0, 1, 0), is weak: its Kane energy 2|p|²/m is 0.01 eV, as a mean over polarisations. That is summed over the 2 transitions within about 0.03 eV of the lowest. The first transition at that point whose mean Kane energy is 1 eV or more lies 1.07 eV higher.", "The polarisations' onsets lie close together: their spread, from where one reaches 1 per μm to where all do, is 0.02 eV.", "Up to 12 eV, the mean ε₂, smoothed, has peaks of 6.6 at 6.2 eV and 4.4 at 11.0 eV."]}, "run_times": {"this_property": ["HSE06 single point (60 atoms, 8 k-points): 30 s on 32 vCPUs (AMD EPYC).", "r²SCAN single point with independent-particle optics, 2 runs (60 atoms, 3×3×3 k-mesh): 90 s (1 k-point for the optics, 224 empty bands) and 38 min (302 empty bands) on 16 vCPUs (AMD EPYC).", "Together these used 11 vCPU-hours."]}}